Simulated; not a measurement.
{"formula": "RbSrNpCl6", "space_group": "P-31c", "property": "band gap", "method": {"name": "HSE06, without phonons or spin–orbit coupling", "program": "dft", "known_error": "We have no test on such magnets, and in our tests on four magnetic dioxides of actinides HSE06 missed the measured gap by 0.3 eV on average."}, "notes": ["Whether the gap is direct is judged in the zone of the magnetic cell, which is twice as large as the crystal's primitive cell and folds its bands.", "Spin–orbit coupling, which is left out, splits a partly filled f shell, and may change this gap markedly.", "The remaining notes are on the crystal's structure and ground state.", "A partly filled 5f shell has several states in r²SCAN, and a calculation can end in one that is up to 0.1 eV per atom above the lowest, with another gap and another ranking of the magnetic orders.", "The ground state's moments on neptunium are the spins alone, without the orbital moments that spin–orbit coupling brings. The real moments on neptunium, and their order, may be quite different, or they may vanish.", "r²SCAN puts the filled 5f levels of neptunium too high and the empty ones too low, so the real gap may be much wider than r²SCAN's, as it was by 1.5 to 2 eV in our tests of three dioxides.", "r²SCAN+rVV10 can choose the wrong magnetic order, or give one to a crystal that really has none."], "caution": "The crystal's structure or ground state is in some doubt; see the notes after the results.", "values": {"band_gap_eV": 3.88, "gap_type": "direct", "least_direct_gap_eV": 3.88, "band_gap_with_spin_orbit_eV": null}, "structure": {"cell": {"a": 7.471, "c": 12.929}, "sites": [["Rb", "2b", 0, 0, 0], ["Sr", "2c", "1/3", "2/3", 0.25], ["Np", "2d", "2/3", "1/3", 0.25], ["Cl", "12i", 0.0135, 0.3773, 0.6315]], "relaxed_in": "r²SCAN+rVV10", "starting_structure": "a calculated one from the Alexandria database"}, "ground_state": {"method": "r²SCAN+rVV10", "program": "dft", "energy_above_hull_meV_per_atom": 89, "band_gap_eV": 1.95, "band_gap_with_spin_orbit_eV": 1.77, "magnetic_order": "antiferromagnetic", "kind_of_order_is_decided_in_this_method": false}, "notes_on_the_results": {"notes": ["HSE06 with spin–orbit coupling isn't set up here for magnets. The change that the coupling makes in r²SCAN+rVV10 would leave a gap of 3.70 eV, but what it does to this partly filled shell there needn't hold in HSE06.", "The remaining notes are on the crystal's structure and ground state.", "The magnetic order is undecided, since the orders that were compared may have ended in different structures or states.", "In its magnetic order, a distortion strains the crystal by up to 0.6% and shifts atoms by up to 0.03 Å, which is averaged out in the structure that is given.", "The ground state's band edges weren't searched for again with spin–orbit coupling, so its gap with that may be too wide."]}, "run_times": {"this_property": ["HSE06 single point with band energies, 2 runs (36 atoms, 4 k-points, bands at 6 k-points, spin-polarised): 26 to 27 min each on 32 vCPUs (Intel Xeon).", "PBEsol+U single point, 2 runs (36 atoms, 2 k-points, spin-polarised): 36 s to 11 min each on 4 vCPUs (Intel Xeon).", "PBEsol+U search for the lowest filling of the orbitals (36 atoms, 2 k-points, spin-polarised, light settings): 10 min on 4 vCPUs (Intel Xeon).", "Together these used 30 vCPU-hours."]}}